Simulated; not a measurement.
{"formula": "WSi2", "space_group": "I4/mmm", "property": "the elastic constants, and the bulk, shear and Young's moduli", "method": {"name": "small strains, starting from the crystal as relaxed in PBE", "program": "our DFT code", "run_in": "PBE", "as_run": ["Our DFT code strained the relaxed crystal, in PBE."], "in_general": "The cell is strained slightly along each independent direction, its atoms are relaxed, and the elastic constants are read from the stresses, in the ground state's own method and magnetic order. The moduli are Hill's means for a dense polycrystal at 0 K. They say how a perfect crystal gives at first, and nothing of when it yields or breaks. Our DFT code, VASP or ABINIT gives the forces and stresses, and our own scripts fit the constants to them. Outside our DFT code they also relax the atoms, and they correct VASP's stress for its cutoff."}, "notes": ["Our DFT code strained the relaxed crystal, in PBE."], "values": {"bulk_modulus_in_GPa": 219, "shear_modulus_in_GPa": 190, "Young's_modulus_in_GPa": 442}, "structure": {"cell": {"a": 3.229, "c": 7.866}, "sites": [["W", "2a", 0, 0, 0], ["Si", "4e", 0, 0, 0.3346]], "relaxed_in": "PBE", "starting_structure": "a measured one from the Crystallography Open Database"}, "notes_on_the_results": {"notes": ["Elastic constants in GPa (atoms relaxed under strains of about 2%, x along a and y in the plane of a and b): C₁₁ = 420, C₁₂ = 117, C₁₃ = 93.4, C₃₃ = 532, C₄₄ = 199, C₆₆ = 200.", "A polycrystal, by Hill's mean: bulk modulus 219 GPa, shear modulus 190 GPa, Young's modulus 442 GPa, Poisson's ratio 0.16."]}, "run_times": {"this_calculation": ["Our DFT code, PBE relaxation in a fixed cell for the elastic constants, 4 runs (3 atoms, 23×23×23 k-mesh, 3 steps): 7 to 13 s each on 16 vCPUs, summing to 44 s."]}}